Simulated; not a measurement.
{"formula": "La2Rh4Sn3As", "space_group": "P-4m2", "property": "relaxed structure and formation energy", "method": {"name": "r²SCAN", "program": "dft", "known_error": "On alloys and other crystals with few anions or none in our tests, it missed measured formation enthalpies by 0.05 eV per atom and volumes by 1.5% on average. Its competing phases and elements may have used any of our builds. Put on one zero, their energies agreed within 0.13 meV per atom in nine of ten, but about one magnetic run in fifty ended in another state."}, "notes": ["A learned potential took the relaxation's first steps, and DFT finished it. No distortion of lower symmetry was looked for, except any that an order of spins or orbitals brings, so the crystal may be unstable against one.", "The values with spin–orbit coupling rest on a further run, with no atom moved. All the others leave it out.", "The hull is built from a list of measured and predicted phases of these elements, in the same method. Most of those were relaxed by a learned potential and then loosely by DFT, which in a few left the potential's cell as it was.", "In our tests the cohesive energies of 22 transition metals missed by 0.4 eV per atom on average, and a compound carries its elements' errors in proportion.", "The states at the Fermi level are averaged over about 0.1 eV.", "A label such as Rh1 counts that element's sites, in the structure's order.", "Our list of phases has no other structure of this formula, so none was compared.", "r²SCAN puts grey tin, the reference for Sn, about 0.1 eV per atom too far below white tin, the metal (against the real difference in Mehl et al., arXiv:2010.07168). So a metal's formation energy can be about 0.1 eV too high for each Sn atom, as our fit to measured intermetallics also finds, with a wide scatter. That changes its energy above the hull only where elemental Sn is a competing phase."], "values": {"formation_energy_eV_per_atom": -0.84, "energy_above_hull_meV_per_atom": 82, "cohesive_energy_eV_per_atom": 5.07, "band_gap_eV": 0.0, "states_at_fermi_level_per_eV_per_atom": 0.51, "unenhanced_sommerfeld_coefficient_mJ_per_K2_per_mol_of_atoms": 1.19, "density_g_per_cm3": 8.79, "volume_Å3_per_atom": 21.16, "magnetic_order": "none", "formation_energy_with_spin_orbit_eV_per_atom": -0.839, "band_gap_with_spin_orbit_eV": 0.0, "states_at_fermi_level_with_spin_orbit_per_eV_per_atom": 0.51, "dimensions_of_bonding": 3, "is_polar": false, "nearest_neighbours_Å": {"Rh–As": 2.56, "Rh–Sn": 2.56, "La–Sn": 3.37}, "neighbours": {"La": "6 Sn (2 at 3.37 and 4 at 3.46 Å), 2 As at 3.37 Å and 8 Rh (4 at 3.45 and 4 at 3.51 Å) [1 more Sn at 4.04 Å]", "Rh1 and Rh2": "4 Sn at 2.64 Å, 4 Rh at 3.19 Å and 4 La at 3.51 Å", "Rh3": "3 Sn (2 at 2.56 and 1 at 2.62 Å), 2 As at 2.56 Å and 4 La at 3.45 Å", "Sn1": "4 Rh at 2.56 Å and 4 La at 3.37 Å", "Sn2": "5 Rh (1 at 2.62 and 4 at 2.64 Å) and 4 La at 3.46 Å [1 more La at 4.04 Å]", "As": "4 Rh at 2.56 Å and 4 La at 3.37 Å [distorted AsRh₄La₄ triangular dodecahedron]"}, "lowest_mixture_of_other_formulas": [{"formula": "LaRh3Sn2", "space_group": "P6mm", "share_of_atoms": 0.6, "formation_energy_eV_per_atom": -0.762, "structure_is_by_analogy": true}, {"formula": "LaAs", "space_group": "Fm-3m", "share_of_atoms": 0.2, "formation_energy_eV_per_atom": -1.838, "structure_is_from": "the Materials Project"}, {"formula": "RhSn", "space_group": "Pnma", "share_of_atoms": 0.2, "formation_energy_eV_per_atom": -0.488, "structure_is_by_analogy": true}], "energy_above_that_mixture_meV_per_atom": 82}, "structure": {"cell": {"a": 4.516, "c": 10.373}, "sites": [["La", "2g", 0, 0.5, 0.2587], ["Rh", "1a", 0, 0, 0], ["Rh", "1b", 0.5, 0.5, 0], ["Rh", "2g", 0, 0.5, 0.6165], ["Sn", "1c", 0.5, 0.5, 0.5], ["Sn", "2g", 0, 0.5, 0.8688], ["As", "1d", 0, 0, 0.5]], "relaxed_in": "r²SCAN", "before_relaxation": {"source": "a calculated one from the Alexandria database", "space_group": "P-4m2", "cell": {"a": 4.502, "c": 10.613}, "sites": [["La", "2g", 0, 0.5, 0.2602], ["Rh", "1a", 0, 0, 0], ["Rh", "1b", 0.5, 0.5, 0], ["Rh", "2g", 0, 0.5, 0.6209], ["Sn", "1c", 0.5, 0.5, 0.5], ["Sn", "2g", 0, 0.5, 0.8683], ["As", "1d", 0, 0, 0.5]]}}, "notes_on_the_results": {"notes": ["The formation energy is relative to double hcp La, fcc Rh, grey Sn and black As (not its usual form).", "The RhSn in the mixture lies 27 meV per atom below a measured form, which is in space group P2_13 (COD 1538742).", "No lower state came from starting with parallel or opposed spins."]}, "run_times": {"relaxation_and_ground_state": ["The learned potential PET-MAD, first guess at the structure, which DFT may not use (10 atoms): 11 s on 4 vCPUs (AMD EPYC).", "r²SCAN single point, 8 runs: from 10 s (10 atoms, 144 k-points, light settings) to 45 s (20 atoms, 72 k-points, spin-polarised, light settings) on 4 vCPUs (AMD EPYC), summing to 3.0 min.", "r²SCAN single point, 2 runs (20 atoms, 72 k-points, spin-polarised, light settings): 25 to 30 s each on 16 vCPUs (AMD EPYC).", "r²SCAN relaxation (10 atoms, 192 k-points, 5 steps): 16 s on 16 vCPUs (AMD EPYC).", "r²SCAN single point with band energies (10 atoms, 216 k-points, bands at 121 k-points): 11 s on 16 vCPUs (AMD EPYC).", "r²SCAN single point with density of states (10 atoms, 147 k-points, 1,176-point k-mesh for the density of states): 14 s on 16 vCPUs (AMD EPYC).", "r²SCAN+SOC single point with density of states (10 atoms, 147 k-points, 1,176-point k-mesh for the density of states): 47 s on 16 vCPUs (AMD EPYC).", "Together these used 51 vCPU-minutes."]}}